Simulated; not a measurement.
{"formula": "BaUCuAs3", "space_group": "Cmcm", "property": "magnetic ground state among collinear orders", "method": {"name": "r²SCAN+rVV10", "program": "dft", "known_error": "On compounds of Ce, Yb and the actinides in our tests, it told rightly whether a magnet has a net moment or is an antiferromagnet in 29 of 41, and gave moments to 30 of 43 that have no magnetic order. Its competing phases and elements may have used any of our builds. Put on one zero, their energies agreed within 0.13 meV per atom in nine of ten, but about one magnetic run in fifty ended in another state."}, "notes": ["The moments are spins alone, and a site's is that within a sphere whose radius is about 0.4 of its atom's shortest bond.", "The values with spin–orbit coupling rest on a further run, with no atom moved and the spins started along c. All the others leave it out. A small change in an actinide's spin doesn't show that the coupling matters little.", "A partly filled 5f shell has several states in r²SCAN, and a calculation can end in one that is up to 0.1 eV per atom above the lowest, with another gap and another ranking of the magnetic orders. In our tests, r²SCAN's volumes for metals with moments on uranium ran from 4% too small to 7% too large.", "The moments on uranium are the spins alone, without the orbital moment, which opposes the spin and is usually as large or larger. The real moments on uranium, and their order, may be quite different, and in many such metals they vanish."], "caution": "Some of these results are doubtful; see the notes after them.", "structure": {"cell": {"a": 4.163, "b": 13.798, "c": 10.399}, "sites": [["Ba", "4c", 0, 0.2559, 0.25], ["U", "4a", 0, 0, 0], ["Cu", "4c", 0, 0.5332, 0.25], ["As", "4c", 0, 0.9385, 0.25], ["As", "8f", 0, 0.3732, 0.5535]], "relaxed_in": "r²SCAN+rVV10", "starting_structure": "a calculated one from the Alexandria database"}, "values": {"magnetic_order": "antiferromagnetic", "kind_of_order_is_decided_in_this_method": true, "net_moment_μB_per_formula_unit": 0.0, "site_moments_μB": {"U": [0.69, -0.69]}, "with_spin_orbit": {"sizes_of_spin_moments_μB": {"U": 0.31}}, "without_it_on_the_same_k_points": {"sizes_of_spin_moments_μB": {"U": 0.7}}, "list_of_orders": [{"order": "the ground state's order (spins opposed in all of the U–U pairs at 4.16 Å and all at 5.19 Å)", "energy_meV_per_magnetic_atom": -8.8}, {"order": "spins opposed in all of the U–U pairs at 4.16 Å and none at 5.19 Å (0.3 μB on U)", "energy_meV_per_magnetic_atom": -7.3}, {"order": "spins opposed in all of the U–U pairs at 4.16 Å and half at 5.19 Å (0.4 μB on U)", "energy_meV_per_magnetic_atom": -6.5}, {"order": "spins opposed in none of the U–U pairs at 4.16 Å and all at 5.19 Å (0.2 μB on U)", "energy_meV_per_magnetic_atom": -3.7}, {"order": "weak moments (0.1 μB on U)", "energy_meV_per_magnetic_atom": 0}]}, "ground_state": {"method": "r²SCAN+rVV10", "program": "dft", "energy_above_hull_meV_per_atom": 40}, "notes_on_the_results": {"notes": ["By their coarse meshes of k-points, the list's energies can be several meV off.", "Spins are opposed in all of the U–U pairs at 4.16 Å and in all at 5.20 Å. The spins form alternating (112) layers, 3.2 Å apart. Only some starts reach its moments, and DFT often gives such a metal moments that the real one lacks, so this one's may not be real.", "This is the lowest state found from 11 collinear starts. The list's distances and energies, per U, are from rougher runs with fewer k-points, on the structure relaxed from parallel spins. With the two compared states relaxed and with the full k-points, this state lies 10.4 meV per U below the state without moments. The list leaves out further states, from −1.5 up.", "In r²SCAN+rVV10, a gap as narrow as this crystal's is often half the real one, or less."]}}